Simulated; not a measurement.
{"formula": "K2BiWO4(PO4)", "space_group": "Ibca", "property": "refractive index and optical absorption", "method": {"name": "r²SCAN with spin–orbit coupling, by independent particles, with the shift that would give HSE06's gap without the coupling, and without excitons, local fields or phonons", "program": "dft", "known_error": "In our tests it missed 15 measured gaps of compounds of Tl, Pb or Bi by 0.4 eV on average, mostly too low, and eight refractive indices were 4% too high."}, "notes": ["Each transition is smeared by 0.1 eV, which limits how well an onset is placed.", "The onsets share the error of HSE06's gap. In our tests on 35 oxides of early transition metals to which it gave over 4 eV, HSE06's gap was always wider than the measured one, mostly an edge of absorption, by 1.0 eV on average.", "The remaining notes are on the crystal's structure and ground state.", "With spin–orbit coupling a gap in r²SCAN is usually too narrow, so it needn't be nearer the real one than the gap without."], "caution": "The crystal's structure or ground state is in some doubt; see the notes after the results.", "structure": {"cell": {"a": 7.059, "b": 12.482, "c": 19.764}, "sites": [["K", "16f", 0.0318, 0.0788, 0.1557], ["Bi", "8d", 0.25, 0.3297, 0], ["W", "8e", 0, 0.25, 0.3316], ["P", "8d", 0.25, 0.0726, 0], ["O", "16f", 0.0599, 0.1379, 0.7813], ["O", "16f", 0.0811, 0.15, 0.0111], ["O", "16f", 0.2037, 0.2178, 0.3825], ["O", "16f", 0.2232, 0.0004, 0.5618]], "relaxed_in": "r²SCAN", "starting_structure": "a measured one from the Crystallography Open Database"}, "values": {"refractive_index_at_long_wavelengths": 1.8, "electronic_permittivity": 3.25, "refractive_index_at_589_nm": 1.84, "refractive_index_at_589_nm_by_polarisation": {"along a": 1.83, "along b": 1.86, "along c": 1.83}, "birefringence_at_long_wavelengths": 0.037, "birefringence_at_589_nm": 0.039, "abbe_number": 30, "onset_of_direct_absorption_at_1_per_μm_eV": 4.85, "onset_above_band_gap_eV": 0.07, "onset_of_direct_absorption_at_10_per_μm_eV": 4.89, "direct_absorption_at_589_nm_per_μm": 0, "efficiency_of_an_ideal_solar_cell_0.5_μm_thick_by_direct_absorption_percent": 0.0}, "ground_state": {"method": "r²SCAN", "program": "dft", "energy_above_hull_meV_per_atom": 1, "magnetic_order": "none"}, "notes_on_the_results": {"notes": ["Every transition is moved up by 0.82 eV, which without the coupling would make the least direct gap 5.47 eV, as in HSE06. The coupling narrows r²SCAN's least direct gap by 0.61 eV, to 4.03 eV, which the shift makes 4.85 eV. It narrows r²SCAN's band gap by 0.56 eV, and the same change turns the 5.34 eV in HSE06 into 4.78 eV.", "All polarisations reach 1 per μm together, at 4.85 eV.", "Up to 12 eV, the mean ε₂, smoothed by 0.1 eV, has peaks of 1.9 at 6.0 eV, 4.3 at 7.0 eV and 3.8 at 8.5 eV.", "Without the coupling, by the same functional and shift, absorption would reach 1 per μm at 5.47 eV, which is 0.13 eV above its band gap of 5.34 eV; the spread between polarisations would be 0.14 eV; the index at 589 nm would be 1.82; the Abbe number would be 36.0; a film's efficiency would be 0.0%.", "The remaining notes are on the crystal's structure and ground state.", "The ground state's band edges weren't searched for again with spin–orbit coupling, so its gap with that may be too wide.", "Without spin–orbit coupling, a wide gap in r²SCAN of an oxide of Bi is typically within about 10% of the measured edge of absorption."]}, "run_times": {"this_property": ["r²SCAN single point (52 atoms, 16 k-points): 11 s on 16 vCPUs (AMD EPYC).", "HSE06 single point with band energies (52 atoms, 9 k-points, bands at 6 k-points): 55 s on 32 vCPUs (AMD EPYC).", "r²SCAN+SOC single point with band energies (52 atoms, 16 k-points, with a search for the band edges over many further k-points): 73 s on 16 vCPUs (AMD EPYC).", "r²SCAN+SOC single point with independent-particle optics (52 atoms, 45 k-points, 360-point k-mesh for the optics, 790 bands): 23 min on 16 vCPUs (AMD EPYC).", "r²SCAN single point with independent-particle optics, 2 runs (52 atoms, 395 bands): 69 s (24 k-points, 12-point k-mesh for the optics, k·p interpolation between the k-points) and 3.5 min (45 k-points, 360-point k-mesh for the optics) on 16 vCPUs (AMD EPYC).", "Together these used 8.2 vCPU-hours."]}}